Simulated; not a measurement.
{"formula": "Na3Cd2OsO6", "space_group": "C2/m", "property": "orbital make-up of the electronic states", "method": {"name": "r²SCAN, with Löwdin's projections of the states", "program": "our DFT code", "known_error": "In our tests on 61 crystals, our DFT code and VASP agreed within 0.05 eV on a centre and 1 point on a share nine times in ten, but another choice of orbitals often changes a share by 10 to 60% of itself, and typically moves a centre by 0.1 eV, or by 0.3 for an early metal's d and 0.7 for a metal's p."}, "notes": ["Our DFT code projects the states on free atoms' orbitals, made orthogonal by Löwdin's method, and our own script averages over energy, so counts and shares are approximate.", "A shell's centre is the mean energy of the middle 80% of its filled states, over all its element's atoms, and its marks are the means around their 10% and 90% points. Its count includes its share of the bonds, so a formally empty shell has one too.", "What a shell has below the lowest energy that is counted, as in the 2s bands of N, O and F, is left out, so its count can be short.", "In our tests against measurement (in arXiv:1505.05245 and arXiv:2007.11150), r²SCAN put the d states of Zn and Cd 1.6 to 3.2 eV too high.", "Energies are from the valence-band top, and states are counted down to −12 eV, or −17 for Cd 4d. A shell may have gaps between its marks, so its centre is a mean and needn't be a level. Weight in a distant band can pull a mark far out, and the centre too.", "The shares of the highest filled and the lowest empty state are means over any states that are degenerate with them. Those within 0.3 eV can differ, since a flatter band nearby can outweigh that state.", "The rest of the states lies in shells that aren't named, such as most elements' outer s, or in no orbital, as between the atoms. Most metals' empty p shells aren't projected on, so their neighbours' counts and shares take in part of that weight.", "These states are calculated without spin–orbit coupling, which would split Os 5d.", "The remaining notes are on the crystal's structure and ground state.", "With spin–orbit coupling a gap in r²SCAN is usually too narrow, so it needn't be nearer the real one than the gap without.", "The magnetic orders were compared without spin–orbit coupling, which is strong on Os, and can change which is lowest.", "r²SCAN can choose the wrong magnetic order, or give one to a crystal that really has none."], "caution": "The crystal's structure or ground state is in some doubt; see the notes after the results.", "values": {"filled_shells": {"Cd 4d": {"electrons_per_atom": 9.9, "centre_eV": -7.52, "lower_mark_eV": -7.8, "upper_mark_eV": -5.7}, "Os 5d": {"electrons_per_atom": 5.3, "centre_eV": -4.1, "lower_mark_eV": -6.5, "upper_mark_eV": -0.2}, "O 2p": {"electrons_per_atom": 5.1, "centre_eV": -3.17, "lower_mark_eV": -6.0, "upper_mark_eV": -1.2}}, "shares_within_0.3_eV_of_the_valence_band_top_percent": {"O 2p": 49, "Os 5d": 44, "Cd 4d": 1, "the rest": 6}, "shares_within_0.3_eV_of_the_conduction_band_bottom_percent": {"Os 5d": 64, "O 2p": 23, "the rest": 12}, "shares_of_the_highest_filled_state_percent": {"O 2p": 52, "Os 5d": 43, "Cd 4d": 1, "the rest": 4}, "shares_of_the_lowest_empty_state_percent": {"Os 5d": 65, "O 2p": 17, "the rest": 17}}, "structure": {"cell": {"a": 5.689, "b": 9.801, "c": 5.674, "beta": 110.15}, "sites": [["Na", "2a", 0, 0, 0], ["Na", "4g", 0, 0.3332, 0], ["Cd", "4h", 0, 0.1669, 0.5], ["Os", "2d", 0, 0.5, 0.5], ["O", "4i", 0.2816, 0, 0.7071], ["O", "8j", 0.2161, 0.3551, 0.7157]], "relaxed_in": "r²SCAN", "starting_structure": "a calculated one, made by putting other elements into a structure from the Materials Project or the Crystallography Open Database and relaxing it with the learned potential PET-OMat"}, "ground_state": {"method": "r²SCAN", "program": "our DFT code", "energy_above_hull_meV_per_atom": 0, "magnetic_order": "antiferromagnetic"}, "notes_on_the_results": {"notes": ["The remaining notes are on the crystal's structure and ground state.", "A non-collinear magnetic order, of which none was calculated, is likely to be lower.", "Without a U, the gap in r²SCAN of a compound with moments on an open d shell can be several times too narrow."]}, "run_times": {"this_property": ["Our DFT code, r²SCAN single point with density of states (24 atoms, 75 k-points, 660-point k-mesh for the density of states, spin-polarised): 2.1 min on 16 vCPUs (AMD EPYC)."]}}